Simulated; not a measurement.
{"formula": "Sc3PbC", "space_group": "Pm-3m", "property": "phonon spectrum", "method": {"name": "harmonic phonons by finite displacements in r²SCAN", "program": "The DFT code for the forces and phonopy 4.13 for the interpolation, with our own scripts for the force constants and sums", "known_error": "In our tests on crystals that r²SCAN makes metals without moments, the entropy at 298 K was typically 2% from the measured one and at worst 13% too low (13 crystals), the highest optical frequency at Γ, without any longitudinal shift, typically 4% and at worst 14% (14), and the zone's boundary wasn't tested."}, "notes": ["The force constants are from frozen waves at 6 distinct wavevectors, on a superlattice that is at least 15 Å across.", "The electrons are smeared by 0.15 eV, which weakens any anomaly that comes from the Fermi surface.", "The sums over the modes are given whether or not the crystal survives to each temperature, and leave out anharmonicity, thermal expansion and the electrons' part.", "The k-points can move a metal's low modes far: in our tests a denser mesh raised one by half in one metal, and made a large imaginary one real in another.", "An instability that the Fermi surface causes between the calculated wavevectors could be missed, as could a weak one to a uniform strain.", "The Debye temperature is that of a Debye spectrum with the same mean frequency, and can lie far from the usual one, which rests on the sound waves.", "The dispersion's lines are in the reciprocal axes of the conventional cell, and run from Γ up to the wave that doubles the primitive cell. A point with * is interpolated, which is least sure for the lowest branches, and can make a real mode imaginary.", "The vibrations are calculated without spin–orbit coupling, which can shift them with such heavy atoms."], "structure": {"cell": {"a": 4.546}, "sites": [["Sc", "3c", 0, 0.5, 0.5], ["Pb", "1a", 0, 0, 0], ["C", "1b", 0.5, 0.5, 0.5]], "relaxed_in": "r²SCAN", "starting_structure": "a calculated one from the Materials Project"}, "values": {"has_imaginary_modes": false, "highest_frequency_cm-1": 550, "optical_frequencies_at_gamma_cm-1": [125, 125, 125, 218, 218, 218, 274, 274, 274, 489, 489, 489], "frequencies_at_zone_boundary_cm-1": {"X": [80, 80, 93, 147, 147, 169, 195, 201, 201, 259, 259, 296, 482, 482, 550], "M": [83, 83, 87, 103, 186, 186, 196, 196, 208, 218, 261, 336, 487, 526, 526], "R": [85, 85, 85, 130, 130, 130, 239, 239, 239, 269, 269, 366, 519, 519, 519]}, "dispersion_cm-1": {"(ζ, 0, 0)": {"ζ = 0": [0, 0, 0, 125, 125, 125, 218, 218, 218, 274, 274, 274, 489, 489, 489], "ζ = 1/8*": [31, 31, 50, 127, 127, 137, 212, 215, 215, 272, 272, 277, 489, 489, 494], "ζ = 1/4*": [57, 57, 77, 134, 134, 165, 196, 210, 210, 266, 266, 284, 487, 487, 512], "ζ = 3/8*": [74, 74, 89, 143, 143, 178, 188, 204, 204, 261, 261, 292, 484, 484, 537], "ζ = 1/2": [80, 80, 93, 147, 147, 169, 195, 201, 201, 259, 259, 296, 482, 482, 550]}, "(ζ, ζ, 0)": {"ζ = 0": [0, 0, 0, 125, 125, 125, 218, 218, 218, 274, 274, 274, 489, 489, 489], "ζ = 1/8*": [43, 44, 64, 130, 134, 143, 208, 212, 213, 269, 270, 279, 489, 491, 496], "ζ = 1/4": [69, 72, 87, 146, 148, 174, 187, 202, 212, 257, 265, 296, 489, 500, 510], "ζ = 3/8*": [79, 84, 86, 123, 170, 187, 191, 192, 215, 236, 262, 323, 488, 517, 522], "ζ = 1/2": [83, 83, 87, 103, 186, 186, 196, 196, 208, 218, 261, 336, 487, 526, 526]}, "(ζ, ζ, ζ)": {"ζ = 0": [0, 0, 0, 125, 125, 125, 218, 218, 218, 274, 274, 274, 489, 489, 489], "ζ = 1/8*": [52, 52, 73, 136, 136, 152, 204, 210, 210, 268, 268, 282, 491, 491, 497], "ζ = 1/4*": [77, 77, 90, 143, 143, 173, 207, 212, 212, 261, 261, 309, 502, 502, 508], "ζ = 3/8*": [84, 84, 88, 133, 133, 143, 231, 231, 233, 264, 264, 348, 515, 515, 515], "ζ = 1/2": [85, 85, 85, 130, 130, 130, 239, 239, 239, 269, 269, 366, 519, 519, 519]}}, "density_of_states": {"bin_width_cm-1": 40, "percent_of_modes": [0, 7, 13, 13, 11, 16, 13, 4, 2, 0, 0, 0, 15, 5]}, "mean_frequency_cm-1": 244, "mean_frequency_by_element_cm-1": {"Sc": 216, "Pb": 85, "C": 489}, "debye_temperature_of_the_mean_frequency_K": 469, "widest_gap_cm-1": 116, "branch_groups": [{"branches": 3, "range_cm-1": [0, 93], "kinetic_energy_percent": {"Pb": 93}}, {"branches": 9, "range_cm-1": [103, 366], "kinetic_energy_percent": {"Sc": 96}}, {"branches": 3, "range_cm-1": [482, 550], "kinetic_energy_percent": {"C": 94}}], "zero_point_energy_meV_per_atom": 45.4, "vibrational_free_energy_meV_per_atom": {"50 K": 45, "100 K": 42, "200 K": 28, "298 K": 4, "600 K": -109, "1000 K": -317}, "vibrational_entropy_J_per_K_mol_atoms": {"50 K": 2.4, "100 K": 8.3, "200 K": 19.1, "298 K": 27.3, "600 K": 43.4, "1000 K": 55.9}, "isochoric_heat_capacity_J_per_K_mol_atoms": {"50 K": 5.2, "100 K": 12.1, "200 K": 19.0, "298 K": 21.7, "600 K": 24.0, "1000 K": 24.6}, "isochoric_specific_heat_at_298_K_J_per_g_K": 0.306, "mean_on_site_force_constant_N_per_m": {"Sc": 137, "Pb": 96, "C": 173}, "rms_displacement_along_one_axis_at_298_K_Å": {"Sc": 0.073, "Pb": 0.075, "C": 0.068}, "rms_displacement_along_one_axis_at_0_K_Å": {"Sc": 0.044, "Pb": 0.032, "C": 0.055}}, "ground_state": {"method": "r²SCAN", "program": "dft", "energy_above_hull_meV_per_atom": 0, "magnetic_order": "none"}, "notes_on_the_results": {"notes": ["The zone's boundary is listed only where a wave doubles the cell. The softest mode there has 98% of its kinetic energy on Pb, and moves the atoms mostly across the wavevector. Pb moves furthest."]}, "run_times": {"this_property": ["r²SCAN single point (5 atoms, 1,024 k-points): 8 s on 4 vCPUs (Intel Xeon).", "r²SCAN single point, 15 runs: from 9 s (5 atoms, 1,024 k-points) to 2.1 min (20 atoms, 256 k-points) on 16 vCPUs, summing to 15 min.", "phonopy, phonon spectrum and thermal properties from given force constants (5 atoms): 1 s on 4 vCPUs (AMD EPYC).", "phonopy, phonon density of states from given force constants (5 atoms): 2 s on 4 vCPUs (AMD EPYC).", "phonopy, phonon dispersion from given force constants (5 atoms): 2 s on 4 vCPUs (AMD EPYC).", "Together these used 3.9 vCPU-hours."]}}